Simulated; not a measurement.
{"formula": "Ca2Ni3RhGe4", "space_group": "P-4m2", "property": "Bader charges", "method": {"name": "r²SCAN, with Bader's analysis of the density", "program": "our DFT code", "known_error": "In our tests on over 100 crystals, our DFT code's and VASP's mean charges of an element differed by 0.01 e in the median, and by about 0.3 e at most, in perchlorates, where our DFT code's match a calculation with all the electrons."}, "notes": ["Sites are numbered by element in the order of the structure's list, and are given only where an element's atoms differ by 0.05 e or more.", "A Bader charge is not an oxidation state: in a salt it's usually smaller, and in an alloy it also counts how the atoms share the space.", "Our own script averages the atoms' charges, and gives any maximum of the density on a bond between two like atoms of a non-metal or metalloid to those atoms.", "Electrons between the atoms, as in an electride, count as an atom's unless the density has a maximum there."], "values": {"mean_charges_e": {"Ca": 1.4, "Ni": -0.42, "Rh": -0.69, "Ge": -0.21}, "charges_of_unlike_sites_e": {"Ni1": -0.18, "Ni2": -0.55, "Ge1": -0.18, "Ge2": -0.17, "Ge3": -0.24}, "mean_basin_volumes_Å3": {"Ca": 12.9, "Ni": 15.2, "Rh": 19.8, "Ge": 18.1}}, "structure": {"cell": {"a": 4.039, "c": 10.031}, "sites": [["Ca", "2g", 0, 0.5, 0.2568], ["Ni", "1a", 0, 0, 0], ["Ni", "2g", 0, 0.5, 0.627], ["Rh", "1b", 0.5, 0.5, 0], ["Ge", "1c", 0.5, 0.5, 0.5], ["Ge", "1d", 0, 0, 0.5], ["Ge", "2g", 0, 0.5, 0.8637]], "relaxed_in": "r²SCAN", "starting_structure": "a calculated one from the Alexandria database"}, "ground_state": {"method": "r²SCAN", "program": "our DFT code", "energy_above_hull_meV_per_atom": 28, "magnetic_order": "none"}, "run_times": {"this_property": ["Our DFT code, r²SCAN single point with Bader charges (10 atoms, 576 k-points): 73 s on 4 vCPUs (Intel Xeon)."]}}